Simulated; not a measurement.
{"formula": "TiNi5Si", "space_group": "P4/mmm", "property": "band gap", "method": {"name": "HSE06, without phonons or spin–orbit coupling", "program": "dft", "known_error": "In our tests HSE06 closed several narrow gaps, of up to 0.3 eV, and an optical one of 0.75 eV. A zero can also be false where the real crystal has a lower symmetry."}, "structure": {"cell": {"a": 3.625, "c": 6.237}, "sites": [["Ti", "1a", 0, 0, 0], ["Ni", "1c", 0.5, 0.5, 0], ["Ni", "4i", 0, 0.5, 0.2818], ["Si", "1d", 0.5, 0.5, 0.5]], "relaxed_in": "r²SCAN", "starting_structure": "a calculated one from the Alexandria database"}, "values": {"band_gap_eV": 0.0}, "ground_state": {"method": "r²SCAN", "program": "dft", "energy_above_hull_meV_per_atom": 69, "band_gap_eV": 0.0, "magnetic_order": "none"}, "run_times": {"this_property": ["HSE06 single point with band energies (7 atoms, 216 k-points, bands at 5 k-points): 15 s on 16 vCPUs (AMD EPYC)."]}}